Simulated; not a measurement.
{"formula": "SrCrO4", "space_group": "P2_1/c", "property": "the gap and the moments in a hybrid functional", "method": {"name": "a hybrid functional, starting from the crystal as relaxed in r²SCAN", "program": "dft", "settings": {"hybrid": "r2SCAN0"}, "run_in": "r²SCAN0", "as_run": ["The DFT code calculated the crystal as relaxed in r²SCAN, with no atom moved, in r²SCAN0, which has 25% exact exchange at every range, with the rest of exchange and correlation from r²SCAN."], "in_general": "Bands and any moments are made self-consistent in the hybrid from the ground state's magnetic order, with atoms held and without spin–orbit coupling. The less a crystal screens, the more exact exchange it needs. In our tests against 125 nonmagnetic solids' measured gaps, HSE06 was mostly nearer where PBE0 gave under 5 eV, which averaged 0.5 too wide. PBE0 was nearer above. Beyond 6.5 eV both fell short. The DFT code gives the levels and the moments, and our own scripts find the band edges among them."}, "notes": ["The DFT code calculated the crystal as relaxed in r²SCAN, with no atom moved, in r²SCAN0, which has 25% exact exchange at every range, with the rest of exchange and correlation from r²SCAN."], "values": {"band_gap_by_r²SCAN0_in_eV": 5.27}, "structure": {"cell": {"a": 6.734, "b": 7.392, "c": 8.595, "beta": 126.57}, "sites": [["Sr", "4e", 0.1709, 0.1578, 0.2731], ["Cr", "4e", 0.3119, 0.6652, 0.1971], ["O", "4e", 0.1199, 0.6618, 0.6197], ["O", "4e", 0.2003, 0.5046, 0.2568], ["O", "4e", 0.33, 0.6019, 0.0238], ["O", "4e", 0.4071, 0.2202, 0.1217]], "relaxed_in": "r²SCAN", "starting_structure": "a measured one from the Crystallography Open Database"}, "notes_on_the_results": {"notes": ["Band gap (r²SCAN0): 5.27 eV, indirect, from the zone-boundary point k = (0.5, 0, 0) to a point near k = (0.25, 0.19, 0.17). At their nearest, the two edges' k-points lie 0.28 Å⁻¹ apart. The least direct gap is 5.30 eV, at a point near k = (0.5, 0.09, 0). r²SCAN's own gap is 3.12 eV, from the zone-boundary point k = (0.5, 0, 0) to a point near k = (0.1, 0.17, 0.13), and its least direct gap is 3.15 eV. Here k is in the reciprocal axes of the conventional cell."]}, "run_times": {"this_calculation": ["r²SCAN0 single point with band energies (24 atoms, 20 k-points, bands at 10 k-points): 32 s on 16 vCPUs (AMD EPYC)."]}}